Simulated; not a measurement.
{"formula": "TiNb3Ru4", "space_group": "P4/mmm", "property": "plasma frequency and Fermi velocity", "method": {"name": "r²SCAN", "program": "The DFT code and BoltzTraP2 26.3.1", "known_error": "In our tests on 28 metals, its plasma frequencies missed the measured ones by 13% in the median and were mostly too high, most of all in the magnets Fe and FeSn, at 1.7 and 2.6 times the measured."}, "notes": ["BoltzTraP2 interpolated the bands from 1452 irreducible k-points. The sums over the Fermi surface are at 300 K, without spin–orbit coupling. The plasma frequency is Drude's, unscreened. All electrons are taken to have one mean free path λ, which isn't calculated. Correlations that make electrons heavier are left out.", "These are the figures of the magnetic order that is given, and can change much with that order."], "caution": "The crystal's structure or ground state is in some doubt; see the notes after the results.", "structure": {"cell": {"a": 3.069, "c": 13.157}, "sites": [["Ti", "1a", 0, 0, 0], ["Nb", "1b", 0, 0, 0.5], ["Nb", "2g", 0, 0, 0.2428], ["Ru", "2h", 0.5, 0.5, 0.1154], ["Ru", "2h", 0.5, 0.5, 0.3596]], "relaxed_in": "r²SCAN", "starting_structure": "a calculated one from the Alexandria database"}, "values": {"plasma_frequency_eV": 4.33, "rms_fermi_velocity_1e5_m_per_s": 4.21, "resistivity_times_mean_free_path_1e-16_ohm_m2": 12.8, "lowest_plasma_frequency_eV": 3.08, "highest_plasma_frequency_eV": 4.83, "resistivity_times_mean_free_path_along_best_axis_1e-16_ohm_m2": 10.6, "resistivity_times_mean_free_path_along_worst_axis_1e-16_ohm_m2": 22.2}, "ground_state": {"method": "r²SCAN", "program": "dft", "energy_above_hull_meV_per_atom": 52, "magnetic_order": "antiferromagnetic", "kind_of_order_is_decided_in_this_method": false}, "notes_on_the_results": {"notes": ["The plasma frequency is 4.83 eV in the ab plane and 3.08 along c, with a root mean square of 4.33. On their own k-mesh, these sums have 0.63 states per eV and atom at the Fermi level.", "The resistivity times λ is 10.6 × 10⁻¹⁶ Ω m² in the ab plane and 22.2 along c, with a harmonic mean of 12.8.", "The remaining notes are on the crystal's structure and ground state.", "The magnetic order is undecided, since the lowest states are too close to rank with confidence. DFT often gives a metal weak moments that the real one lacks, so this one's may not be real."]}, "run_times": {"this_property": ["r²SCAN single point with band energies, 14 runs (16 atoms, 392 k-points, spin-polarised): from 35 s (bands at 49 k-points) to 90 s (bands at 320 k-points) on 16 vCPUs (AMD EPYC), summing to 16 min.", "BoltzTraP2, band interpolation and Boltzmann transport, 5 runs (16 atoms): from 5 s (36 bands, 49 irreducible k-points) to 28 s (40 bands, 1,452 irreducible k-points) on 4 vCPUs (AMD EPYC), summing to 64 s.", "Together these used 4.3 vCPU-hours."]}}